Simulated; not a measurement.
{"formula": "Y2Hf2O5S2", "space_group": "I4/mmm", "property": "Seebeck coefficient against doping and temperature", "of": {"carriers": "holes"}, "method": {"name": "Boltzmann equation at a constant relaxation time, on r²SCAN's bands with spin–orbit coupling", "program": "The DFT code and BoltzTraP2 26.3.1", "known_error": "In our only tests with gaps over 1 eV in r²SCAN, on three oxides and TiCoSb, whose gaps reach 2.2 eV, it fell short of all 14 measured coefficients, typically by a third. Our checks add no k-points between the lines that a note describes, so a value can occasionally be off by several times what they show, above all where many bands cross near an edge, as in a supercell."}, "notes": ["Each mass is that of one parabolic band with as many holes and the same conductivity or Seebeck coefficient.", "While one sign of carrier conducts, the coefficient depends on how the relaxation time changes with energy, and not on its length. The second set of values has scattering in proportion to the density of states, which in doped crystals missed measurements by more, nearly always falling short, and sometimes had the wrong sign.", "The highest power factor is sought among the dopings of 10¹⁷ to 10²¹ per cm³ that give the coefficient the carriers' own sign, and leave the Fermi level within 0.5 eV of the gap.", "Doping only moves the Fermi level in the static crystal's bands, which is crude at 10²¹ per cm³. Phonon drag and polarons are left out, and whether the crystal can be so doped or so heated isn't calculated.", "The remaining notes are on the crystal's structure and ground state.", "The gap in r²SCAN is typically 20 to 30% too narrow, by our tests."], "caution": "Some of these results are doubtful; see the notes after them.", "values": {"net_doping_per_cm3": [1e+18, 1e+19, 1e+20, 1e+21], "seebeck_coefficient_microvolt_per_K": {"300 K": [518, 322, 148, 23], "600 K": [615, 417, 226, 63], "900 K": [668, 470, 275, 108]}, "seebeck_coefficient_with_scattering_by_density_of_states_microvolt_per_K": {"300 K": [479, 281, 100, -5], "600 K": [565, 367, 179, 12], "900 K": [614, 416, 221, 41]}, "seebeck_coefficient_by_axis_microvolt_per_K": {"a": {"300 K": [518, 322, 148, 22], "600 K": [614, 417, 226, 61], "900 K": [667, 469, 274, 106]}, "c": {"300 K": [482, 292, null, 353], "600 K": [1016, 818, 616, 282], "900 K": [932, 732, 524, 250]}}, "conductivity_over_relaxation_time_1e18_per_ohm_m_s": {"300 K": [0.032, 0.32, 2.9, 24], "600 K": [0.029, 0.28, 2.8, 21], "900 K": [0.025, 0.25, 2.4, 19]}, "conductivity_over_relaxation_time_by_axis_1e18_per_ohm_m_s": {"a": {"300 K": [0.049, 0.48, 4.4, 36], "600 K": [0.043, 0.43, 4.1, 31], "900 K": [0.037, 0.37, 3.6, 28]}, "c": {"300 K": [1.3e-05, 0.00012, null, 0.16], "600 K": [7.1e-05, 0.00072, 0.009, 0.58], "900 K": [0.0003, 0.0031, 0.034, 0.8]}}, "fermi_level_below_the_valence_band_top_eV": {"300 K": [-0.1, -0.04, 0.04, 0.25], "600 K": [-0.25, -0.13, 0.0, 0.23], "900 K": [-0.43, -0.25, -0.06, 0.2]}, "conductivity_mass_in_electron_masses": {"300 K": [0.87, 0.88, 0.96, 1.2], "600 K": [0.99, 0.99, 1.0, 1.3], "900 K": [1.1, 1.1, 1.2, 1.5]}, "seebeck_mass_in_electron_masses": {"300 K": [1.2, 1.2, 1.3, 0.75], "600 K": [1.3, 1.3, 1.3, 1.1], "900 K": [1.3, 1.3, 1.3, 1.3]}, "highest_power_factor_over_relaxation_time_1e10_W_per_m_K2_s": {"300 K": 7.1, "600 K": 16, "900 K": 25}, "doping_at_that_power_factor_per_cm3": {"300 K": 2e+20, "600 K": 3e+20, "900 K": 4e+20}, "seebeck_coefficient_at_that_power_factor_microvolt_per_K": {"300 K": 102, "600 K": 156, "900 K": 164}, "gap_of_these_bands_eV": 2.94}, "structure": {"cell": {"a": 3.91, "c": 23.669}, "sites": [["Y", "4e", 0, 0, 0.328], ["Hf", "4e", 0, 0, 0.0821], ["O", "2a", 0, 0, 0], ["O", "8g", 0, 0.5, 0.1071], ["S", "4e", 0, 0, 0.2073]], "relaxed_in": "r²SCAN", "starting_structure": "a calculated one from the Alexandria database"}, "ground_state": {"method": "r²SCAN", "program": "dft", "energy_above_hull_meV_per_atom": 26, "magnetic_order": "none"}, "notes_on_the_results": {"notes": ["The bands have a gap of 2.94 eV, against a gap of 2.98 eV without spin–orbit coupling.", "Within 0.3 eV of their top, the valence bands have maxima at Γ (one valley) and at Γ (one valley, 0.08 eV lower).", "The sums count the calculated bands' states within 1.2 eV of the band edges, with BoltzTraP2's limit on the Fermi function's argument (fd._FD_XMAX) set to 60. For the second set, our script finds the mean squared velocity at each energy in bins of 0.005 meV, on up to eight randomly shifted k-meshes.", "BoltzTraP2 interpolated the bands from 237 k-points that symmetry leaves distinct, and misses further points near the edges by about 1 meV. The crystal's lattice planes lie up to 11.8 Å apart, so each k-point near a band edge was put on a line of 16 across the zone, at right angles to those planes. As a check, the sums were repeated with lines of half as many, and with a Fourier series that is smoother from one line to the next, each time with other random shifts. That changes the given tables of Seebeck coefficients and conductivities by 3% or less, with a coefficient's size taken as at least 86 μV/K and at most 500. Any that it changes by over 5%, or doesn't give, is null, as is an axis's coefficient wherever its conductivity is. So is any mass or power factor that rests on one, or itself changes by over 10%, or whose best doping isn't settled.", "The values without an axis are for grains of all orientations side by side. It can conduct under 5% as well along c as it does at best, so the coefficient there is of little use."]}, "run_times": {"this_property": ["r²SCAN+SOC single point with band energies, 3 runs (11 atoms, 49 k-points): from 8 s (bands at 30 k-points) to 12 s (bands at 36 k-points) on 16 vCPUs (AMD EPYC), summing to 31 s.", "r²SCAN+SOC single point with band energies (11 atoms, 49 k-points, bands at 157 k-points): 3.1 min on 4 vCPUs (Intel Xeon).", "BoltzTraP2, band interpolation and Boltzmann transport, 3 runs (11 atoms, 8 bands): from 12 s (133 irreducible k-points) to 15 s (237 irreducible k-points) on 4 vCPUs (AMD EPYC), summing to 40 s.", "BoltzTraP2, band interpolation and search for valleys (11 atoms, 8 bands, 86 irreducible k-points): 3 s on 4 vCPUs (Intel Xeon).", "Together these used 24 vCPU-minutes."]}}